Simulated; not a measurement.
{"formula": "Eu2ScSbO6", "space_group": "Fm-3m", "property": "Bader charges", "method": {"name": "r²SCAN, with Bader's analysis of the density", "program": "our DFT code", "known_error": "In our tests on over 100 crystals, our DFT code's and VASP's mean charges of an element differed by 0.01 e in the median, and by about 0.3 e at most, in perchlorates, where our DFT code's match a calculation with all the electrons."}, "notes": ["A Bader charge is not an oxidation state: in a salt it's usually smaller, and in an alloy it also counts how the atoms share the space.", "Our own script averages the atoms' charges, and gives any maximum of the density on a bond between two like atoms of a non-metal or metalloid to those atoms.", "The values leave out spin–orbit coupling.", "The remaining notes are on the crystal's structure and ground state.", "r²SCAN can make the volume of a compound of divalent Eu 5% too small.", "r²SCAN puts europium's filled 4f states too high, so the real gap may be much wider than r²SCAN's.", "With spin–orbit coupling a gap in r²SCAN is usually too narrow, so it needn't be nearer the real one than the gap without.", "r²SCAN can choose the wrong magnetic order, or give one to a crystal that really has none."], "caution": "The crystal's structure or ground state is in some doubt; see the notes after the results.", "structure": {"cell": {"a": 8.06}, "sites": [["Eu", "8c", 0.25, 0.25, 0.25], ["Sc", "4a", 0, 0, 0], ["Sb", "4b", 0.5, 0.5, 0.5], ["O", "24e", 0.2561, 0, 0]], "relaxed_in": "r²SCAN", "starting_structure": "a calculated one from the Open Quantum Materials Database"}, "values": {"mean_charges_e": {"Eu": 1.61, "Sc": 2.1, "Sb": 3.1, "O": -1.4}, "mean_basin_volumes_Å3": {"Eu": 18.0, "Sc": 7.9, "Sb": 8.3, "O": 13.1}}, "ground_state": {"method": "r²SCAN", "program": "our DFT code", "energy_above_hull_meV_per_atom": 84, "magnetic_order": "ferromagnetic"}, "notes_on_the_results": {"notes": ["The remaining notes are on the crystal's structure and ground state.", "Another structure of this formula, one built by analogy with a form of Sr₂ScSbO₆, in space group P2_1/c, lies 28 meV per atom below the crystal.", "Going by its formulas, the lowest mixture of competing phases holds more trivalent Eu than the crystal does. r²SCAN binds that ion too weakly, and so puts the crystal too low against that mixture."]}, "run_times": {"this_property": ["Our DFT code, r²SCAN single point with Bader charges (10 atoms, 8×8×8 k-mesh, spin-polarised): 37 s on 4 vCPUs (Intel Xeon)."]}}